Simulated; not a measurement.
{"formula": "PbBrF", "space_group": "P4/nmm", "property": "relaxed structure and ground state", "method": {"name": "B3LYP", "program": "dft", "in_general": "The crystal is relaxed with density functional theory in a plane-wave PAW code, using B3LYP, a hybrid functional that was fitted to molecules, with a fifth of exact exchange, with spin. DFT starts from a learned potential's guess (PET-MAD or PET-OMat) where that lies near the starting structure, and from the starting structure too where the guess goes far. A few collinear magnetic orders are tried wherever a moment survives, and the relaxation keeps the starting symmetry unless such an order lowers it. All this is at 0 K, for perfectly ordered crystals, without zero-point energy, spin–orbit coupling, a Hubbard U or long-range dispersion forces. Here r²SCAN relaxes each crystal first and searches its magnetic orders. B3LYP then relaxes it again on a coarser k-mesh, and its energy is corrected to the usual mesh by the change that r²SCAN shows between the two. In HSE06, where we tested it, that leaves an error of about 2 meV per atom in an insulator, and up to 20 in a metal. Where both functionals give a crystal no moments and a gap of over 0.15 eV, and r²SCAN shows that the coarser mesh displaces its structure, that is corrected in the same way.", "caveats": ["Spin–orbit coupling, which is left out, may narrow this gap. In our tests on 186 insulators with lead, pooled over methods from PBE and r²SCAN to hybrids and G₀W₀, it took 0.3 eV off the gap in the median, and up to 1.4."]}, "structure": {"origin_choice": 2, "cell": {"a": 4.147, "c": 12.944}, "sites": [["Pb", "2c", 0.25, 0.25, 0.1171], ["Br", "2c", 0.25, 0.25, 0.7758], ["F", "2a", 0.75, 0.25, 0]], "relaxed_in": "B3LYP", "starting_structure": "a measured one from the Crystallography Open Database", "before_relaxation": {"space_group": "P4/nmm", "origin_choice": 2, "cell": {"a": 4.18, "c": 7.59}, "sites": [["Pb", "2c", 0.25, 0.25, 0.195], ["Br", "2c", 0.25, 0.25, 0.65], ["F", "2a", 0.75, 0.25, 0]]}}, "values": {"volume_Å3_per_atom": 37.1, "density_g_per_cm3": 4.57, "formation_energy_eV_per_atom": -1.825, "band_gap_eV": 4.31, "least_direct_gap_eV": 4.7, "magnetic_order": "none"}, "measured": ["The calculation began from the structure of COD 9011785 (Bannister, Mineralogical Magazine and Journal of the Mineralogical Society, 1935, doi:10.1180/minmag.1935.024.149.01)."], "notes_on_the_results": {"notes": ["Relaxed PbBrF: space group P4/nmm, 6 atoms in the primitive cell, 37.10 Å³ per atom, 4.57 g/cm³", "Neighbours: Pb has 4 F at 2.57 Å and 4 Br at 3.24 Å [PbF₄Br₄ square antiprism]. Br has 4 Pb at 3.24 Å. F has 4 Pb at 2.57 Å.", "The strongest bonds, judged by their lengths, form layers, and the shortest contact between those is Br–Br at 7.72 Å.", "Formation energy: −1.825 eV per atom, from fcc Pb (space group Fm-3m), solid Br₂ (space group Cmce) and F₂ molecules.", "Magnetism: no moments.", "r²SCAN had relaxed the crystal to 22.53 Å³ per atom.", "Band gap (B3LYP): 4.31 eV, indirect, from a point near k = (0.17, 0.17, 0.48) to Γ. The least direct gap is 4.70 eV, at a point near k = (0.04, 0.03, 0.42). Spin–orbit coupling, which is left out, may narrow this gap. In our tests on 186 insulators with lead, pooled over methods from PBE and r²SCAN to hybrids and G₀W₀, it took 0.3 eV off the gap in the median, and up to 1.4. On this structure r²SCAN's gap is 3.41 eV, and its least direct gap is 3.77 eV. Here k is in the reciprocal axes of the conventional cell."]}, "run_times": {"this_calculation": ["r²SCAN single point, 3 runs (6 atoms): from 4 s (243 k-points) to 8 s (64 k-points, spin-polarised) on 4 vCPUs (AMD EPYC), summing to 16 s.", "r²SCAN relaxation, 2 runs (6 atoms): 7 s (294 k-points, 3 steps) and 8 s (64 k-points, 6 steps) on 4 vCPUs (AMD EPYC).", "B3LYP relaxation, 2 runs (6 atoms): 8 s (16 k-points, 2 steps) and 1.7 min (32 k-points, 22 steps) on 16 vCPUs (AMD EPYC).", "r²SCAN single point with band energies, 3 runs (6 atoms, 50 k-points): from 6 s (bands at 17 k-points) to 7 s (bands at 41 k-points) on 4 vCPUs (AMD EPYC), summing to 19 s.", "B3LYP single point with band energies (6 atoms, 36 k-points, bands at 2 k-points): 12 s on 16 vCPUs (AMD EPYC).", "Together these used 36 vCPU-minutes."]}}